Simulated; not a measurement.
{"formula": "Tl4PbTe3", "space_group": "I4/mcm", "property": "the gap and the moments in a hybrid functional", "method": {"name": "a hybrid functional, starting from the crystal as relaxed in r²SCAN+rVV10", "program": "dft", "settings": {"hybrid": "B3LYP"}, "run_in": "B3LYP", "as_run": ["The DFT code calculated the crystal as relaxed in r²SCAN+rVV10, with no atom moved, in B3LYP, which has 20% exact exchange at every range, with parameters fitted to molecules."], "in_general": "Bands and any moments are made self-consistent in the hybrid from the ground state's magnetic order, with atoms held and without spin–orbit coupling. The less a crystal screens, the more exact exchange it needs. In our tests against 125 nonmagnetic solids' measured gaps, HSE06 was mostly nearer where PBE0 gave under 5 eV, which averaged 0.5 too wide. PBE0 was nearer above. Beyond 6.5 eV both fell short. The DFT code gives the levels and the moments, and our own scripts find the band edges among them.", "caveats": ["Spin–orbit coupling, which is left out, may narrow or close this gap. In our tests on 186 insulators with lead, pooled over methods from PBE and r²SCAN to hybrids and G₀W₀, it took 0.3 eV off the gap in the median, and up to 1.4."]}, "notes": ["The DFT code calculated the crystal as relaxed in r²SCAN+rVV10, with no atom moved, in B3LYP, which has 20% exact exchange at every range, with parameters fitted to molecules."], "values": {"band_gap_by_B3LYP_in_eV": 0.91}, "structure": {"cell": {"a": 8.87, "c": 13.137}, "sites": [["Tl", "16l", 0.146, 0.646, 0.1605], ["Pb", "4c", 0, 0, 0], ["Te", "4a", 0, 0, 0.25], ["Te", "8h", 0.3356, 0.8356, 0]], "relaxed_in": "r²SCAN+rVV10", "starting_structure": "a measured one from the Crystallography Open Database"}, "notes_on_the_results": {"notes": ["Band gap (B3LYP): 0.91 eV, direct, at Γ. Spin–orbit coupling, which is left out, may narrow or close this gap. In our tests on 186 insulators with lead, pooled over methods from PBE and r²SCAN to hybrids and G₀W₀, it took 0.3 eV off the gap in the median, and up to 1.4. r²SCAN+rVV10's own gap is 0.36 eV, and direct."]}, "run_times": {"this_calculation": ["B3LYP single point (16 atoms, 3×3×3 k-mesh): 47 s on 16 vCPUs (AMD EPYC).", "B3LYP single point with band energies (16 atoms, 3×3×3 k-mesh, bands at 3 k-points): 67 s on 16 vCPUs (AMD EPYC).", "Together these used 30 vCPU-minutes."]}}